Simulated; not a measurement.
{"formula": "TlMgCrF6", "space_group": "Ima2", "property": "altermagnetism and spin splitting", "method": {"name": "r²SCAN+U (U = 1 eV on Cr)", "program": "dft", "known_error": "Its classing of a given order agreed with a second analysis for all 137 antiferromagnets in our tests, and r²SCAN overstated the largest splitting by 40% in the one metal that we set against photoemission (Yang et al., arXiv:2405.12575)."}, "notes": ["These values belong to the calculated collinear order, which may well not be the real one, and another order would have others.", "The remaining notes are on the crystal's structure and ground state.", "In our tests on five chlorides and bromides, the gap in r²SCAN with a U was up to 1.5 eV too narrow. We have tested no fluoride, whose gap may be several eV too narrow.", "r²SCAN+U can choose the wrong magnetic order, or give one to a crystal that really has none."], "caution": "Some of these results are doubtful; see the notes after them.", "structure": {"cell": {"a": 7.252, "b": 10.238, "c": 7.271}, "sites": [["Tl", "4b", 0.25, 0.1605, 0], ["Mg", "4a", 0, 0, 0.4061], ["Cr", "4b", 0.25, 0.7498, 0.1515], ["F", "4b", 0.25, 0.0732, 0.3909], ["F", "4b", 0.25, 0.6865, 0.4015], ["F", "8c", 0.0592, 0.6305, 0.095], ["F", "8c", 0.0634, 0.6253, 0.7055]], "relaxed_in": "r²SCAN+U (U = 1 eV on Cr)", "starting_structure": "a calculated one from the Alexandria database"}, "values": {"is_altermagnet": true, "largest_spin_moment_within_a_sphere_μB": 2.39, "wave_type": "d", "mean_splitting_in_the_top_1_eV_of_filled_states_eV": 0.007, "mean_splitting_in_the_bottom_1_eV_of_empty_states_eV": 0.008, "largest_splitting_in_those_filled_states_eV": 0.026, "is_clearly_below_other_sorts_of_order": false, "best_other_order_less_best_altermagnet_meV_per_magnetic_atom": -0.1}, "ground_state": {"method": "r²SCAN+U", "program": "dft", "energy_above_hull_meV_per_atom": 0, "magnetic_order": "antiferromagnetic", "kind_of_order_is_decided_in_this_method": false}, "notes_on_the_results": {"notes": ["In the calculated order, spins are opposed in all of the Cr–Cr pairs at 3.64 Å. The real crystal's pattern can be another.", "It is an altermagnet, of d-wave type. No translation or inversion takes one spin's atoms to the other's, but a twofold rotation does. So the two spins' bands are split, with a sign that changes across two surfaces through Γ. Of the orders that were searched, the best that isn't an altermagnet lies within 0.5 meV per Cr of it, which is too close to rank. That compares the best order of each sort on the structure and k-points of the search's rougher runs, and so leaves out what each gains by relaxing. An order that alternates from cell to cell is no altermagnet. For each of the 4 distinct ways to double the cell, the one that is most like this order was also run, with no atom moved from this order's own relaxed structure. The lowest of those, which alternates across the (010) planes, lies within 0.5 meV per Cr of it, which is too close to rank. The energy that is given for the best other order counts the lowest of the doubled cells too.", "The splittings leave out spin–orbit coupling, and are between each band and the same band of the other spin at its k-point. A mean splitting is over a mesh of 251 k-points that is skewed to keep off the planes where symmetry allows no splitting. The largest splitting found in the top 1 eV of the filled states is 0.026 eV, between −0.22 and −0.20 eV from the valence top, at a point near k = (0, 0.4, 0.4). Bands are paired in order of energy, which understates a splitting where they cross. Here k is in the reciprocal axes of the conventional cell.", "Its class and wave type belong to the distorted crystal, and can be others in space group Imma, with which the relaxation began.", "The remaining notes are on the crystal's structure and ground state.", "The crystal's relaxation began in space group Imma with 18 atoms in the primitive cell, and didn't keep that symmetry.", "The magnetic order is undecided, since the lowest states are too close to rank with confidence.", "The gap depends on the order: in r²SCAN+U and on the same k-points, another state, with a net moment of 3.0 μB per formula unit, has a gap that is 0.45 eV narrower."]}, "run_times": {"this_property": ["r²SCAN+U single point with band energies (18 atoms, 5×5×5 k-mesh, bands at 125 k-points, spin-polarised): 59 s on 16 vCPUs (Intel Xeon).", "r²SCAN+U single point, 5 runs (spin-polarised): from 12 s (18 atoms, 4×4×4 k-mesh) to 52 s (36 atoms, 32 k-points) on 16 vCPUs (Intel Xeon), summing to 2.3 min.", "Together these used 52 vCPU-minutes."]}}